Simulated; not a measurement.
{"film": "amorphous In–Ga–Zn oxide (In:Ga:Zn = 1:1:2)", "defect": "one added H", "method": "Plane-wave PAW DFT in VASP 6.6.1, with the potentials In_d, Ga_d_GW, Zn, O and H, at 450 eV, in a periodic amorphous cell of about 72 metal atoms, made self-consistent at the one k-point (¼, ¼, ¼). Each run begins with a rough one in PBEsol, which in a charged cell gives a BRMIX warning, as it starts from neutral atoms. Every run is a single point at a structure that r²SCAN relaxed in our DFT code, in a cell that a learned potential had quenched. A defect's structure is a minimum from a search about one site. It needn't be the lowest there, nor its charge the stable one. The cell has one defect for about 100 O, and a uniform background cancels any charge. Its O are matched to the perfect film's by the least movement, which also names any vacant site, and a distance from the defect is from the nearest of that site and its H. r²SCAN and LAK are meta-GGAs, and HSE06 is a screened hybrid. A quadrupole coupling, as NMR sees it, is C_Q = eQV_zz/h, where V_zz is the largest principal value in size of the electric field gradient at the nucleus, with the atoms at rest and no spin. η is that tensor's asymmetry, from 0 to 1, and near 1 the sign of C_Q means little. Q is 2.85783 for ²H, −25.58 for ¹⁷O, 772 for ¹¹⁵In, 107 for ⁷¹Ga and 122 for ⁶⁷Zn, in mb (Pyykkö, Mol. Phys. 116, 1328, 2018), the last good to 8%. The cores are frozen, so their polarisation is left out. The atoms described are any H, any hydroxyl's O, the nearest metal to any H on metal and, where electrons are trapped, the nearby metal or pair of metals whose spheres gain most s electrons in r²SCAN. Beside an H, those must also match the metals that hold the electrons in our DFT code. If that leaves no O or no metal, the most changed one is added, which is that within 4 Å whose 1s level the defect moves most, up or down. In, Ga and Zn count as bonded to O within 2.65, 2.35 and 2.5 Å, and to H within 2.45, 2.2 and 2.25, and H to O within 1.3.", "film's_making": "The film is modelled by 8 cubic, periodic and stoichiometric cells of 162 atoms, with no surface and no hydrogen of their own. A learned potential cooled each from a melt, at 30 K/ps from 1,900 to 700 K, at no pressure. Most compositions were cooled more slowly, but those like this one then tend to crystallise. r²SCAN relaxed the cells to zero pressure, though a cube keeps a shear stress of about 1 GPa, and aged them: it put a vacancy (neutral, and +2) or a proton at each O, or a hydride beside each metal atom, relaxed, undid that and relaxed again, and kept any form that was over 0.04 eV lower with no O–O or metal–metal bond. A wider search can still find lower ones. A sputtered or ALD film isn't made so, and its structure may differ.", "known_errors": "Against PySCF's r²SCAN with all electrons in 11 small molecules, the gradients at In, Ga and Zn were on average 10 to 12% too small with the usual potentials, and 2 to 4% with semicore ones, which free the next s and p shells. With either they were about 4% too small at O, and 3% too large at H. In four cells of amorphous InGaZnO₄, semicore potentials raised In's by 10%, Ga's by 9% and Zn's by 4%. No value here is corrected for that. In five defects' cells with the usual potentials, a cutoff of 600 eV or four k-points moved an element's in r²SCAN by under 1% on average. No larger cell was tried, and no second code has repeated a film.", "lab_check": "Against seven measured couplings of Zn, Ga and O in crystalline oxides and hydroxides, r²SCAN's median miss was 20%, which misses our bar of 15%, LAK's 20% and HSE06's 18%. r²SCAN's were 20 to 26% too small at three Ga, 43% at the one Zn, and up to 17% too large at three O. With semicore potentials, which we tried afterwards, its median miss was 18%. We found none at In or H, or in a film.", "series": "Quadrupole couplings: added H atoms in amorphous In–Ga–Zn oxide (In:Ga:Zn = 1:1:2)", "cell": {"name": "cell 6, site 116", "atoms_with_no_defect": "In18 Ga18 Zn36 O90", "side_Å": 12.8, "film's_density_g/cm³": 5.67}, "charge": "+1", "hydrogen_is": "a hydroxyl", "atoms_within_4_Å_of_the_defect_or_described_below,_by_their_numbers_in_this_cell,_xyz_in_Å": "H 162: 0.00 0.00 0.00; O 106: 0.36 -0.57 -0.73; O 155: -0.24 0.94 1.40; Zn 44: 1.60 0.32 1.52; Zn 56: -0.63 -2.40 -0.40; In 2: -1.04 -0.19 -2.36; O 92: -1.02 -2.11 1.39; In 7: 2.16 0.68 -1.58; In 13: -1.72 -0.34 2.14; O 77: 2.69 1.27 0.32; O 81: 1.62 -1.44 2.19; Zn 38: -0.38 2.81 1.28; O 154: -1.96 1.64 -1.89; O 113: 0.65 1.29 -2.85; O 123: -2.23 -1.86 -1.54; O 132: -3.29 -0.36 0.64; Ga 20: 0.26 -2.68 2.69; O 76: 0.24 -1.32 -3.62; O 146: 3.02 -1.10 -2.34", "about_this_form": ["A wider search in r²SCAN has since found a lower form at this site and charge."], "nuclei": [{"nucleus": "²H of atom 162", "is": "a hydroxyl's H", "neighbours_(and_how_many_O_each_metal_has)": "nearest O at 0.996 and 1.71 Å; its O has Zn at 2.10 Å (4 O), In at 2.18 Å (6 O), In at 2.35 Å (5 O)", "C_Q_MHz": {"r²SCAN": 0.2, "LAK": 0.198, "HSE06": 0.2}, "η": {"r²SCAN": 0.07, "LAK": 0.07, "HSE06": 0.07}}, {"nucleus": "¹⁷O of atom 106", "is": "a hydroxyl's O", "neighbours_(and_how_many_O_each_metal_has)": "Zn at 2.10 Å (4 O), In at 2.18 Å (6 O), In at 2.35 Å (5 O); H at 0.996 Å", "from_the_defect_Å": 1.0, "in_the_perfect_film": "Zn at 1.98 Å (4 O), Zn at 2.07 Å (4 O), In at 2.14 Å (6 O), In at 2.24 Å (5 O)", "moved_from_there_Å": 0.22, "in_the_perfect_film_in_r²SCAN": {"C_Q_MHz": 3.81, "η": 0.74}, "C_Q_MHz": {"r²SCAN": -4.29, "LAK": -4.62, "HSE06": -4.28}, "η": {"r²SCAN": 0.57, "LAK": 0.49, "HSE06": 0.59}}, {"nucleus": "⁶⁷Zn of atom 44", "is": "the most changed metal within 4 Å", "neighbours": "O at 1.87, 1.89 and 1.94 Å; nearest metal Ga at 2.94 Å", "from_the_defect_Å": 2.23, "in_the_perfect_film": "O at 1.90, 1.94, 1.95 and 2.07 Å; nearest metal In at 2.89 Å", "moved_from_there_Å": 0.66, "in_the_perfect_film_in_r²SCAN": {"C_Q_MHz": 19.5, "η": 0.24}, "C_Q_MHz": {"r²SCAN": 50.0, "LAK": 50.8, "HSE06": 50.6}, "η": {"r²SCAN": 0.35, "LAK": 0.34, "HSE06": 0.38}}], "other_atoms_within_4_Å": {"columns": "the atom (and its neighbours), its distance from the defect in Å, C_Q in MHz in the perfect film in r²SCAN, the same here in r²SCAN, LAK and HSE06, and η here in r²SCAN", "rows": ["O 155 (InZn2) 1.70 4.94 3.42 3.07 3.62 0.24", "Zn 56 (4 O) 2.51 26.0 -28.9 -29.2 -30.1 0.59", "In 2 (6 O) 2.58 -128 134 -133 141 0.98", "O 92 (InGaZn) 2.73 3.57 4.21 3.99 4.41 0.26", "In 7 (5 O) 2.76 -187 -216 -214 -233 0.85", "In 13 (5 O) 2.77 -228 -288 -287 -304 0.32", "O 77 (InZn2) 2.99 5.53 6.03 5.52 6.31 0.46", "O 81 (Ga2Zn) 3.08 5.39 5.53 5.10 5.72 0.18", "Zn 38 (4 O) 3.11 42.0 38.6 39.3 39.3 0.39", "O 154 (In2Zn2) 3.18 -3.23 -3.26 -2.98 -3.53 0.61", "O 113 (In2Zn2) 3.20 -2.28 -2.68 -2.41 -2.86 0.85", "O 123 (InGaZn2) 3.29 3.47 3.33 3.10 3.48 0.48", "O 132 (InGa2) 3.37 -4.07 -3.95 -3.72 -4.12 0.60", "Ga 20 (6 O) 3.80 11.5 -12.0 -12.2 -12.5 0.87", "O 76 (InZn3) 3.86 -2.40 -2.65 -2.48 -2.81 0.52", "O 146 (In2Zn2) 3.97 -1.18 1.28 1.18 1.46 0.98"]}, "run_times": ["r²SCAN ground state, with core levels and field gradients, in VASP, 2 runs (162 to 163 atoms): 575 to 657 s each on 16 vCPUs (AMD EPYC).", "LAK ground state, with core levels and field gradients, in VASP (163 atoms): 863 s on 16 vCPUs (AMD EPYC).", "HSE06 ground state, with core levels and field gradients, in VASP (163 atoms): 3,194 s on 16 vCPUs (Intel Xeon)."]}